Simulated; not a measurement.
{"formula": "K2SnP2O7", "space_group": "P2_1/c", "property": "orbital make-up of the electronic states", "method": {"name": "r²SCAN, with Löwdin's projections of the states", "program": "our DFT code", "known_error": "In our tests on 61 crystals, our DFT code and VASP agreed within 0.05 eV on a centre and 1 point on a share nine times in ten, but another choice of orbitals often changes a share by 10 to 60% of itself, and typically moves a centre by 0.1 eV, or by 0.3 for an early metal's d and 0.7 for a metal's p."}, "notes": ["Our DFT code projects the states on free atoms' orbitals, made orthogonal by Löwdin's method, and our own script averages over energy, so counts and shares are approximate.", "A shell's centre is the mean energy of the middle 80% of its filled states, over all its element's atoms, and its marks are the means around their 10% and 90% points. Its count includes its share of the bonds, so a formally empty shell has one too.", "What a shell has below the lowest energy that is counted, as in the 2s bands of N, O and F, is left out, so its count can be short.", "Energies are from the valence-band top, and states are counted down to −12 eV, or −17 for K 3p and Sn 5s. A shell may have gaps between its marks, so its centre is a mean and needn't be a level. Weight in a distant band can pull a mark far out, and the centre too.", "The shares of the highest filled and the lowest empty state are means over any states that are degenerate with them. Those within 0.3 eV can differ, since a flatter band nearby can outweigh that state.", "The rest of the states lies in shells that aren't named, such as most elements' outer s, or in no orbital, as between the atoms. Most metals' empty p shells aren't projected on, so their neighbours' counts and shares take in part of that weight.", "These states are calculated without spin–orbit coupling, which would split Sn 5p.", "The remaining notes are on the crystal's structure and ground state.", "The gap in r²SCAN is typically 20 to 30% too narrow, by our tests."], "structure": {"cell": {"a": 9.826, "b": 6.751, "c": 13.085, "beta": 117.51}, "sites": [["K", "4e", 0.0152, 0.1265, 0.1481], ["K", "4e", 0.4735, 0.6449, 0.6573], ["Sn", "4e", 0.2489, 0.1626, 0.4965], ["P", "4e", 0.1382, 0.6312, 0.1483], ["P", "4e", 0.3483, 0.6369, 0.8546], ["O", "4e", 0.0063, 0.0229, 0.367], ["O", "4e", 0.1134, 0.6902, 0.5746], ["O", "4e", 0.2132, 0.7025, 0.283], ["O", "4e", 0.2567, 0.0158, 0.6443], ["O", "4e", 0.3204, 0.0518, 0.2876], ["O", "4e", 0.3328, 0.6106, 0.966], ["O", "4e", 0.4965, 0.7441, 0.8781]], "relaxed_in": "r²SCAN", "starting_structure": "a calculated one from the Materials Project"}, "values": {"filled_shells": {"K 3p": {"electrons_per_atom": 6.0, "centre_eV": -11.63, "lower_mark_eV": -11.9, "upper_mark_eV": -11.4}, "Sn 5s": {"electrons_per_atom": 1.6, "centre_eV": -3.25, "lower_mark_eV": -7.9, "upper_mark_eV": 0.0}, "Sn 5p": {"electrons_per_atom": 1.1, "centre_eV": -3.02, "lower_mark_eV": -6.9, "upper_mark_eV": -0.1}, "P 3p": {"electrons_per_atom": 1.1, "centre_eV": -5.58, "lower_mark_eV": -9.3, "upper_mark_eV": -2.9}, "O 2p": {"electrons_per_atom": 5.0, "centre_eV": -3.25, "lower_mark_eV": -6.9, "upper_mark_eV": -1.1}}, "shares_within_0.3_eV_of_the_valence_band_top_percent": {"O 2p": 43, "Sn 5s": 34, "Sn 5p": 16, "P 3p": 1, "the rest": 6}, "shares_within_0.3_eV_of_the_conduction_band_bottom_percent": {"Sn 5p": 65, "O 2p": 9, "P 3p": 1, "Sn 5s": 1, "the rest": 24}, "shares_of_the_highest_filled_state_percent": {"O 2p": 40, "Sn 5s": 37, "Sn 5p": 17, "P 3p": 1, "the rest": 5}, "shares_of_the_lowest_empty_state_percent": {"Sn 5p": 66, "O 2p": 7, "P 3p": 2, "the rest": 25}}, "ground_state": {"method": "r²SCAN", "program": "our DFT code", "energy_above_hull_meV_per_atom": 0, "magnetic_order": "none"}, "notes_on_the_results": {"notes": ["The highest energy at which K 3p holds most of the states is −11.37 eV, and the next band begins 0.85 eV above that."]}, "run_times": {"this_property": ["Our DFT code, r²SCAN single point with density of states (48 atoms, 36 k-points, 240-point k-mesh for the density of states): 2.7 min on 16 vCPUs (AMD EPYC)."]}}